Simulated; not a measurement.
{"formula": "Tl3Sr2BiO8", "space_group": "R3m", "property": "effective masses", "method": {"name": "r²SCAN without spin–orbit coupling or phonons, as the bare bands' conductivity masses, averaged over each edge's carriers at 300 K", "program": "The DFT code and BoltzTraP2 26.3.1", "known_error": "In our tests against HSE06 with spin–orbit coupling, r²SCAN's mean masses were 8% off for the electrons of 12 semiconductors and 13% off for the holes of nine, which were mostly too light."}, "notes": ["A carrier's mass is the harmonic mean over directions.", "The distance to the next band is the least at one k-point, among the states within 0.1 eV of the edge.", "Spin–orbit coupling on its heavy atoms can change the masses markedly.", "Coordinates of k are in the reciprocal axes of the conventional cell.", "The remaining notes are on the crystal's structure and ground state.", "The gap in r²SCAN is typically 20 to 30% too narrow, by our tests."], "values": {"electron_mass_mₑ": 0.72, "electron_masses_by_direction_mₑ": {"in the ab plane": 0.72, "along c": 0.73}, "electron_density_of_states_mass_mₑ": 0.68, "effective_density_of_conduction_states_at_300_K_per_cm3": 1.4e+19, "conduction_bottom_at": "zone-boundary point k = (0, 0, 1.5)", "distance_to_the_next_conduction_band_eV": 1.41, "hole_mass_mₑ": 1.3, "hole_masses_by_direction_mₑ": {"in the ab plane": 2.9, "along c": 0.64}, "hole_density_of_states_mass_mₑ": 6.1, "effective_density_of_valence_states_at_300_K_per_cm3": 3.8e+20, "valence_top_at": "near k = (0.18, 0.18, 1.5)", "distance_to_the_next_valence_band_eV": 0.45}, "structure": {"cell": {"a": 6.846, "c": 17.721}, "sites": [["Tl", "9b", 0.1623, 0.8377, 0], ["Sr", "3a", 0, 0, 0.1669], ["Sr", "3a", 0, 0, 0.7882], ["Bi", "3a", 0, 0, 0.5433], ["O", "3a", 0, 0, 0.3872], ["O", "3a", 0, 0, 0.9294], ["O", "9b", 0.1676, 0.8324, 0.2575], ["O", "9b", 0.1827, 0.8173, 0.7376]], "relaxed_in": "r²SCAN", "starting_structure": "a calculated one from the Alexandria database"}, "ground_state": {"method": "r²SCAN", "program": "dft", "energy_above_hull_meV_per_atom": 89, "magnetic_order": "none"}, "run_times": {"this_property": ["r²SCAN single point with band energies, 2 runs (14 atoms, 50 k-points): 13 s (bands at 21 k-points) and 15 s (bands at 32 k-points) on 4 vCPUs (Intel Xeon).", "r²SCAN single point with band energies, 4 runs (14 atoms, 50 k-points): from 24 s (bands at 169 k-points) to 55 s (bands at 320 k-points) on 16 vCPUs (Intel Xeon), summing to 2.4 min.", "BoltzTraP2, band interpolation and Boltzmann transport (14 atoms, 2 bands, 439 irreducible k-points): 14 s on 4 vCPUs (AMD EPYC).", "Together these used 40 vCPU-minutes."]}}